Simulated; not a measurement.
{"material": "amorphous SiO₂/largely crystalline HfO₂ with an oxide layer of 50% Eu and 50% Nb", "family": "dipole layers between amorphous silica and largely crystalline hafnia", "design": {"dopant": "Eu", "codopant": "Nb", "share": 50}, "added_cations_1e14_per_cm2": {"Eu": 3.63, "Nb": 3.63}, "method": "Learned potentials made this structure. NEP89 quenched the two films, and PET-MAD relaxed them, and then, with every mass set to 25 u, melted the middle of the stack at 5000 K, held it at 3200 K for 4.5 ps, cooled it to 1400 K in 9 ps and then to 100 K, and relaxed it. r²SCAN in VASP at 420 eV (PAW, Γ point, dipole correction) then relaxed it for up to 12 steps, towards 0.12 eV/Å. Atoms tagged 0 stayed where the potentials put them, and those tagged 2 moved as one body. A threshold shift is the vacuum step of a blank, which is the same stack with a layer of HfO₂, less this stack's. The learned potential is poor for open 4f shells, so it melted Y in place of Eu, and only the DFT relaxation tells the two apart. There Eu is trivalent, with its 4f electrons held in the core, so their levels are left out of the gap. Our DFT code has no PAW file of Eu, Gd or Yb with 4f in the core, so VASP calculated these cells. The undoped ones are our DFT code's.", "check_against_measurements": "This method missed its check: for six elements, differences between mean shifts were 0.32 V off, where 0.25 was allowed and predicting no change gives 0.44. That supports a large change's direction, and not its size. The other quantities are unchecked. No measured shift was compared for Eu. No measured shift was compared for Nb.", "limits": "There is no silicon channel, gate metal or fixed charge, and the layer was put at the interface by hand. The potentials have no explicit long-range electrostatics. PET-MAD's energies favour large dipoles more than r²SCAN's do, so it probably exaggerates differences between layers. The slab's free faces can set its gap. The melt's height is fixed by an assumed volume for each oxide, which the added thickness mostly repeats.", "note": "This is one small glass. Its step scatters from glass to glass by 0.6 to 1.2 V, depending on the layer, so only the mean of many is a prediction. A state's shares are of its weight inside VASP's PAW spheres, and another division would give other shares.", "zero_of_the_shifts": "The blank only adds HfO₂ to HfO₂, which should shift nothing, yet its vacuum step lies 0.26 ± 0.05 V from that of the stack with no layer, for an unknown cause. So the zero of these shifts is unsure by about that much, and those from the blank were mostly more negative than the measured ones. This layer's mean shift is negative from the blank and positive from the stack with no layer, so the calculation doesn't show which way it moves a threshold.", "threshold_shift_of_all_cells_V": {"mean": -0.213, "standard_error": 0.067, "cells": 127, "mean_from_the_stack_with_no_layer": 0.052}, "r2SCAN": {"vacuum_step_hafnia_less_silica_eV": -0.379, "slab_gap_eV": 2.724, "highest_filled_state_shares": {"O": 0.92, "Si": 0.0, "Hf": 0.07, "Nb": 0.01, "Eu": 0.0}, "lowest_empty_state_shares": {"O": 0.19, "Si": 0.01, "Hf": 0.01, "Nb": 0.75, "Eu": 0.03}, "threshold_shift_V": -1.296, "largest_force_left_eV_per_angstrom": 0.079, "dopants": {"Eu": {"effective_coordination_number": 5.05, "oxygen_bond_angstrom": 2.3, "share_of_its_oxygens_on_Si": 0.5, "share_of_its_oxygens_on_Hf": 0.44}, "Nb": {"effective_coordination_number": 4.78, "oxygen_bond_angstrom": 1.944, "share_of_its_oxygens_on_Si": 0.22, "share_of_its_oxygens_on_Hf": 0.67}}, "Si_O_Si_bridges": 40, "oxygens_on_one_Si": 16, "O_O_bonds": 0}, "structure_from_the_learned_potentials": {"cell_angstrom": [10.5, 10.5, 30.0], "elements": "O O O Si O O O Si Si Si O O O O Si O O O O O O O O O O Si Si O O O Si Si O Si O O Si O O O Si Si Si O Si O O Si O O O O O O O O Si O Si O O Si Si O Si O Si Si O Si O O O Hf O O Hf O O Hf O O O Hf O O Hf Hf Hf O O Hf Hf O O O Hf Hf O O O O O O O Hf O Hf Hf Hf O O O O O O O Hf O O Hf O O Hf O Hf O O O Hf Hf O Hf O O O O O O O O Hf Hf O O O O O O O Nb O Eu Nb Eu O O O O O O O O Eu O Eu Nb Nb", "tags": "100111011010110110000010100110101110001000001010011100100010110000110111221221111112122221112211212222122111121212221111221121111111212112222121111111111111111111111111", "positions_angstrom": [[7.378, 9.748, 12.656], [8.244, 7.063, 5.343], [1.873, 1.411, 7.162], [2.266, 5.231, 13.732], [1.177, 4.31, 12.97], [2.702, 6.152, 10.217], [1.326, 9.439, 7.431], [6.986, 5.49, 11.066], [0.081, 3.108, 9.57], [7.905, 9.722, 8.639], [7.424, 3.866, 11.174], [9.821, 8.393, 6.621], [10.0, 0.743, 14.071], [8.837, 3.269, 16.01], [4.308, 3.884, 6.552], [0.149, 10.112, 11.456], [3.857, 3.894, 10.769], [9.495, 9.501, 8.968], [7.973, 9.884, 5.428], [5.726, 4.216, 5.828], [7.394, 2.097, 5.696], [3.8, 10.243, 7.657], [10.067, 2.637, 11.092], [7.485, 3.846, 7.745], [7.45, 5.863, 9.55], [7.238, 3.66, 6.132], [0.405, 1.994, 6.912], [1.267, 2.364, 15.617], [5.407, 5.897, 11.038], [1.698, 5.361, 7.898], [4.01, 0.608, 12.562], [2.68, 9.256, 8.279], [1.701, 3.33, 9.487], [1.755, 9.729, 11.329], [7.979, 1.326, 11.524], [7.784, 0.582, 7.758], [1.443, 4.853, 6.368], [3.001, 4.612, 5.857], [3.498, 5.65, 12.731], [8.394, 4.509, 5.353], [8.338, 4.94, 8.603], [3.43, 1.327, 7.552], [1.965, 6.646, 8.837], [0.536, 7.417, 8.894], [6.829, 0.172, 11.391], [4.382, 4.26, 8.155], [9.614, 4.387, 9.45], [0.031, 8.687, 8.024], [7.431, 8.528, 7.6], [2.284, 9.59, 9.82], [2.505, 0.618, 11.847], [5.326, 0.708, 11.575], [0.649, 3.451, 6.275], [0.347, 5.81, 5.564], [7.043, 9.871, 10.002], [4.195, 2.248, 6.464], [9.213, 5.822, 5.88], [9.158, 5.789, 7.506], [3.859, 5.473, 11.182], [9.852, 1.128, 6.032], [4.216, 9.729, 13.365], [7.822, 2.94, 14.753], [8.248, 0.815, 6.204], [3.086, 7.684, 8.219], [8.273, 8.459, 6.185], [10.147, 2.132, 8.307], [1.38, 7.161, 17.573], [3.382, 3.432, 9.314], [3.798, 1.894, 9.024], [8.543, 2.853, 11.766], [2.065, 8.536, 12.313], [1.757, 0.356, 17.758], [9.208, 1.058, 22.381], [5.284, 9.895, 23.082], [0.837, 5.66, 17.217], [4.011, 2.752, 24.279], [5.484, 6.215, 22.769], [3.589, 1.002, 19.49], [9.519, 7.982, 21.897], [0.756, 4.12, 19.933], [7.393, 7.76, 15.088], [8.488, 6.298, 18.661], [9.205, 3.878, 19.275], [2.904, 7.778, 24.026], [5.896, 0.83, 18.178], [1.116, 4.428, 22.586], [5.378, 2.682, 22.739], [7.838, 1.015, 23.917], [0.446, 6.424, 22.569], [0.867, 2.317, 20.749], [4.233, 8.983, 18.09], [1.622, 0.561, 19.811], [2.664, 4.431, 23.889], [3.465, 9.732, 24.474], [8.943, 3.895, 22.027], [7.403, 6.669, 21.693], [0.045, 2.626, 22.846], [0.554, 0.656, 16.156], [6.083, 8.163, 23.571], [6.932, 6.003, 24.266], [3.87, 4.335, 22.243], [6.398, 4.401, 22.362], [7.638, 0.58, 19.881], [8.798, 9.536, 23.879], [1.209, 8.373, 23.116], [2.605, 8.436, 14.288], [5.235, 9.472, 20.981], [3.941, 0.476, 17.514], [7.933, 5.029, 20.452], [8.059, 7.637, 23.44], [2.189, 7.874, 16.367], [9.206, 2.685, 24.399], [2.636, 7.09, 18.617], [1.533, 2.761, 24.451], [1.634, 6.186, 24.33], [1.188, 0.769, 22.911], [5.249, 2.653, 20.716], [3.366, 7.883, 20.431], [6.359, 4.555, 19.412], [2.688, 4.24, 19.226], [10.295, 9.865, 22.318], [3.937, 7.805, 22.368], [2.3, 9.526, 20.7], [2.394, 3.958, 16.975], [6.221, 0.072, 24.657], [4.496, 4.449, 20.14], [4.671, 0.501, 15.697], [1.642, 6.62, 14.233], [8.11, 8.711, 18.714], [9.596, 7.82, 19.797], [9.484, 4.541, 17.399], [10.307, 9.846, 20.283], [7.97, 4.329, 23.764], [0.202, 8.05, 18.167], [6.501, 0.954, 22.352], [10.106, 5.873, 20.574], [6.982, 9.407, 16.758], [6.731, 2.768, 24.247], [9.362, 6.061, 23.777], [3.887, 0.956, 22.403], [4.089, 6.043, 24.288], [5.577, 0.742, 20.241], [2.763, 1.151, 24.05], [1.629, 10.032, 14.92], [9.727, 8.434, 13.606], [3.781, 1.975, 13.395], [4.425, 7.99, 15.282], [7.036, 1.503, 14.772], [6.008, 6.835, 17.408], [2.906, 4.238, 14.896], [9.397, 10.004, 12.872], [4.804, 6.329, 20.637], [4.92, 2.694, 15.13], [7.644, 7.481, 17.058], [1.479, 2.308, 13.439], [3.782, 2.572, 17.061], [8.826, 6.102, 16.217], [0.674, 3.371, 17.987], [7.757, 6.26, 12.213], [9.316, 0.612, 17.245], [1.923, 6.692, 21.127], [8.766, 3.142, 13.353], [3.751, 5.512, 17.009], [6.098, 9.662, 14.742], [6.645, 4.042, 14.736], [8.716, 6.468, 14.049], [4.117, 7.346, 17.051], [7.763, 0.069, 18.134]]}, "structure_after_r2SCAN": {"cell_angstrom": [10.5, 10.5, 30.0], "elements": "O O O Si O O O Si Si Si O O O O Si O O O O O O O O O O Si Si O O O Si Si O Si O O Si O O O Si Si Si O Si O O Si O O O O O O O O Si O Si O O Si Si O Si O Si Si O Si O O O Hf O O Hf O O Hf O O O Hf O O Hf Hf Hf O O Hf Hf O O O Hf Hf O O O O O O O Hf O Hf Hf Hf O O O O O O O Hf O O Hf O O Hf O Hf O O O Hf Hf O Hf O O O O O O O O Hf Hf O O O O O O O Nb O Eu Nb Eu O O O O O O O O Eu O Eu Nb Nb", "tags": "100111011010110110000010100110101110001000001010011100100010110000110111221221111112122221112211212222122111121212221111221121111111212112222121111111111111111111111111", "positions_angstrom": [[7.45, 9.798, 12.655], [8.244, 7.063, 5.343], [1.873, 1.411, 7.162], [2.224, 5.323, 13.727], [1.083, 4.446, 12.984], [2.704, 6.151, 10.208], [1.326, 9.439, 7.431], [7.005, 5.514, 11.072], [0.099, 3.117, 9.557], [7.905, 9.722, 8.639], [7.469, 3.9, 11.194], [9.821, 8.393, 6.621], [10.102, 0.806, 14.145], [9.024, 3.362, 15.989], [4.308, 3.884, 6.552], [0.222, 10.201, 11.458], [3.837, 3.897, 10.778], [9.495, 9.501, 8.968], [7.973, 9.884, 5.428], [5.726, 4.216, 5.828], [7.394, 2.097, 5.696], [3.8, 10.243, 7.657], [10.121, 2.67, 11.078], [7.485, 3.846, 7.745], [7.452, 5.867, 9.542], [7.238, 3.66, 6.132], [0.405, 1.994, 6.912], [1.408, 2.384, 15.718], [5.413, 5.868, 11.038], [1.698, 5.361, 7.898], [4.079, 0.674, 12.57], [2.68, 9.256, 8.279], [1.713, 3.34, 9.442], [1.818, 9.798, 11.338], [8.038, 1.374, 11.498], [7.784, 0.582, 7.758], [1.443, 4.853, 6.368], [3.001, 4.612, 5.857], [3.473, 5.69, 12.719], [8.394, 4.509, 5.353], [8.338, 4.94, 8.603], [3.43, 1.327, 7.552], [1.965, 6.646, 8.837], [0.536, 7.417, 8.894], [6.897, 0.213, 11.396], [4.382, 4.26, 8.155], [9.621, 4.387, 9.429], [0.031, 8.687, 8.024], [7.431, 8.528, 7.6], [2.301, 9.613, 9.815], [2.595, 0.682, 11.822], [5.4, 0.756, 11.59], [0.649, 3.451, 6.275], [0.347, 5.81, 5.564], [7.066, 9.895, 10.006], [4.195, 2.248, 6.464], [9.213, 5.822, 5.88], [9.158, 5.789, 7.506], [3.856, 5.482, 11.184], [9.852, 1.128, 6.032], [4.252, 9.793, 13.374], [7.99, 3.037, 14.754], [8.248, 0.815, 6.204], [3.086, 7.684, 8.219], [8.273, 8.459, 6.185], [10.147, 2.132, 8.307], [1.536, 7.167, 17.577], [3.391, 3.432, 9.316], [3.798, 1.894, 9.024], [8.607, 2.891, 11.758], [2.124, 8.601, 12.321], [1.905, 0.362, 17.782], [9.343, 1.051, 22.381], [5.419, 9.887, 23.082], [0.994, 5.662, 17.232], [4.145, 2.745, 24.28], [5.618, 6.208, 22.77], [3.729, 1.014, 19.49], [9.65, 7.985, 21.911], [0.885, 4.115, 19.965], [7.472, 7.675, 15.09], [8.636, 6.29, 18.7], [9.34, 3.892, 19.306], [3.039, 7.77, 24.026], [6.021, 0.773, 18.203], [1.251, 4.421, 22.587], [5.512, 2.675, 22.739], [7.973, 1.008, 23.918], [0.581, 6.417, 22.569], [1.011, 2.314, 20.758], [4.364, 9.022, 17.991], [1.785, 0.554, 19.825], [2.799, 4.424, 23.889], [3.6, 9.725, 24.475], [9.088, 3.887, 22.043], [7.541, 6.652, 21.696], [0.18, 2.619, 22.846], [0.688, 0.683, 16.216], [6.218, 8.156, 23.571], [7.067, 5.995, 24.267], [4.005, 4.328, 22.244], [6.533, 4.393, 22.362], [7.763, 0.651, 19.948], [8.933, 9.529, 23.88], [1.344, 8.366, 23.117], [2.676, 8.496, 14.293], [5.402, 9.459, 20.984], [4.083, 0.523, 17.514], [8.061, 5.009, 20.478], [8.194, 7.63, 23.441], [2.288, 7.905, 16.351], [9.341, 2.678, 24.399], [2.827, 7.087, 18.587], [1.668, 2.754, 24.452], [1.769, 6.179, 24.33], [1.323, 0.762, 22.911], [5.377, 2.646, 20.727], [3.504, 7.844, 20.446], [6.495, 4.541, 19.433], [2.814, 4.243, 19.244], [10.43, 9.858, 22.318], [4.072, 7.798, 22.368], [2.491, 9.511, 20.659], [2.484, 3.958, 16.996], [6.356, 0.065, 24.657], [4.628, 4.427, 20.153], [4.799, 0.582, 15.695], [1.643, 6.724, 14.228], [8.256, 8.713, 18.778], [9.741, 7.797, 19.834], [9.634, 4.589, 17.45], [10.482, 9.83, 20.302], [8.105, 4.321, 23.765], [0.36, 8.018, 18.227], [6.636, 0.946, 22.353], [10.235, 5.864, 20.606], [7.25, 9.436, 16.725], [6.866, 2.76, 24.248], [9.497, 6.054, 23.777], [4.022, 0.948, 22.404], [4.224, 6.036, 24.288], [5.691, 0.738, 20.262], [2.898, 1.144, 24.05], [1.742, 10.087, 14.941], [9.805, 8.484, 13.649], [3.889, 2.047, 13.396], [4.512, 7.986, 15.194], [7.167, 1.627, 14.784], [6.138, 6.823, 17.451], [2.84, 4.267, 14.845], [9.482, 10.074, 12.91], [4.924, 6.3, 20.65], [5.071, 2.817, 15.142], [7.796, 7.488, 17.073], [1.558, 2.412, 13.505], [3.898, 2.604, 17.089], [9.059, 6.167, 16.266], [0.788, 3.4, 18.026], [7.784, 6.318, 12.183], [9.508, 0.673, 17.33], [2.03, 6.71, 21.11], [8.896, 3.184, 13.329], [3.858, 5.484, 16.906], [6.198, 9.654, 14.738], [6.863, 4.195, 14.709], [8.871, 6.386, 14.028], [4.272, 7.342, 16.999], [7.943, 0.087, 18.21]]}, "run_times": ["melt and quench of 2 cells with the learned potential PET-MAD, 64 runs (168 atoms): 2,501 to 6,194 s each on 4 vCPUs (AMD EPYC, Intel Xeon).", "r²SCAN relaxation in VASP, 128 runs (168 atoms): 1,434 to 18,487 s each on 16 vCPUs (AMD EPYC, Intel Xeon).", "HSE06 single point in VASP, 4 runs (168 atoms): 1,682 to 2,807 s each on 16 vCPUs (AMD EPYC, Intel Xeon)."]}